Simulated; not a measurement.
{"formula": "InNb4S8", "space_group": "F-43m", "property": "plasma frequency and Fermi velocity", "method": {"name": "r²SCAN", "program": "The DFT code and BoltzTraP2 26.3.1", "known_error": "In our tests on 28 metals, its plasma frequencies missed the measured ones by 13% in the median and were mostly too high, most of all in the magnets Fe and FeSn, at 1.7 and 2.6 times the measured."}, "notes": ["BoltzTraP2 interpolated the bands from 35 irreducible k-points. The sums over the Fermi surface are at 300 K, without spin–orbit coupling. The plasma frequency is Drude's, unscreened. All electrons are taken to have one mean free path λ, which isn't calculated. Correlations that make electrons heavier are left out."], "caution": "The crystal's structure or ground state is in some doubt; see the notes after the results.", "values": {"plasma_frequency_eV": 1.09, "rms_fermi_velocity_1e5_m_per_s": 1.29, "resistivity_times_mean_free_path_1e-16_ohm_m2": 54.4}, "structure": {"cell": {"a": 10.186}, "sites": [["In", "4a", 0, 0, 0], ["Nb", "16e", 0.3956, 0.3956, 0.3956], ["S", "16e", 0.1387, 0.1387, 0.1387], ["S", "16e", 0.63, 0.63, 0.63]], "relaxed_in": "r²SCAN", "starting_structure": "a calculated one from the Alexandria database"}, "ground_state": {"method": "r²SCAN", "program": "dft", "energy_above_hull_meV_per_atom": 33, "magnetic_order": "none"}, "notes_on_the_results": {"notes": ["On their own k-mesh, these sums have 0.55 states per eV and atom at the Fermi level.", "The remaining notes are on the crystal's structure and ground state.", "The crystal lies 33 meV per atom above another structure of this formula, one built by analogy with a form of NiNb₄S₈, in space group P6_3/mmc.", "The ground state's Fermi level lies about 0.2 eV above a gap of about 0.4 eV, with 1 electron between them for every 13 atoms."]}, "run_times": {"this_property": ["r²SCAN single point with band energies, 2 runs (13 atoms, 6×6×6 k-mesh): 15 s (bands at 35 k-points) and 23 s (bands at 20 k-points) on 4 vCPUs (Intel Xeon).", "r²SCAN single point with band energies (13 atoms, 6×6×6 k-mesh, bands at 320 k-points): 25 s on 16 vCPUs (Intel Xeon).", "BoltzTraP2, band interpolation and Boltzmann transport, 2 runs (13 atoms, 3 bands): 2 s (35 irreducible k-points) and 3 s (20 irreducible k-points) on 4 vCPUs (AMD EPYC).", "Together these used 9.5 vCPU-minutes."]}}